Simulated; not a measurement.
{"formula": "CrGe2F6", "space_group": "C2/c", "property": "dielectric response", "method": {"name": "r²SCAN+U+rVV10 (U = 1 eV on Cr) finite displacements for the vibrations and the Born charges, by forces and Berry phases, and HSE06 perturbation theory for the electronic permittivity, at 0 K, in its magnetic order", "program": "dft", "known_error": "In our tests of this method on magnetic insulators in which HSE06 gave a value, most of them with a U, the electronic permittivity was typically 5% from the measured one (12 crystals, whose mean errors reached 10%), and the static one typically 7% (15, many measured at room temperature, whose mean errors reached 21%), but no tested crystal was made of layers or chains."}, "notes": ["Perturbation theory here doesn't take r²SCAN with spin, so the electronic permittivity is HSE06's, on the same structure.", "The indices and the reflectance, at normal incidence, hold well below the gap and above the vibrations, and the polarisability is by Clausius and Mossotti's relation. A single permittivity is a mean over directions, and the single index and the reflectance follow from the mean electronic permittivity. The principal indices are listed lowest first, and the birefringence is their spread.", "Tensors have x along a and y in the plane of a and b, and a Born tensor is that of the atom at its site's listed position, with a row for each direction of the field. An element's sites are numbered in the structure's order.", "The listed frequencies are harmonic, at Γ and transverse, with each degenerate set given once. Stability away from Γ wasn't calculated.", "The remaining notes are on the crystal's structure and ground state.", "In our tests on five chlorides and bromides, the gap in r²SCAN with a U was up to 1.5 eV too narrow. We have tested no fluoride, whose gap may be several eV too narrow.", "r²SCAN+U+rVV10 can choose the wrong magnetic order, or give one to a crystal that really has none."], "caution": "The crystal's structure or ground state is in some doubt; see the notes after the results.", "values": {"static_permittivity": 7.32, "electronic_permittivity": 2.51, "ionic_permittivity": 4.82, "refractive_index": 1.58, "principal_refractive_indices": [1.565, 1.566, 1.617], "birefringence": 0.052, "reflectance_below_the_gap": 0.051, "electronic_polarisability_Å3_per_formula_unit": 11.8, "static_permittivity_tensor": [[9.18, 0, -1.97], [0, 6.15, 0], [-1.97, 0, 6.64]], "electronic_permittivity_tensor": [[2.61, 0, 0.01], [0, 2.45, 0], [0.01, 0, 2.45]], "born_charges_e": [{"site": "Cr", "mean": 2.13, "tensor": [[3.1, 0, 0.24], [0, 1.51, 0], [0.2, 0, 1.78]]}, {"site": "Ge", "mean": 2.43, "tensor": [[2.82, -0.14, -0.25], [-0.35, 2.32, 0.2], [-0.23, -0.04, 2.15]]}, {"site": "F1", "mean": -1.16, "tensor": [[-1.64, -0.21, -0.23], [-0.11, -0.68, -0.37], [-0.46, -0.47, -1.17]]}, {"site": "F2", "mean": -1.19, "tensor": [[-0.82, 0.14, 0.24], [0.27, -1.65, -0.75], [0.31, -0.98, -1.1]]}, {"site": "F3", "mean": -1.14, "tensor": [[-1.91, -0.09, 0.12], [0.23, -0.74, -0.31], [0.28, -0.11, -0.77]]}], "infrared_active_frequencies_cm-1": [41, 72, 84, 95, 106, 133, 141, 148, 162, 184, 222, 248, 259, 277, 286, 289, 348, 364, 364, 427, 453, 463, 503, 569], "permittivity_that_each_adds": [0.36, 0.16, 0.12, 0.52, 0.47, 0.22, 0.2, 0.06, 0.87, 0.08, 0.02, 0.13, 0.21, 0.15, 0.01, 0.22, 0.01, 0.08, 0.53, 0.07, 0.0, 0.11, 0.08, 0.12], "other_optical_frequencies_cm-1": [47, 59, 64, 65, 83, 122, 122, 141, 147, 157, 176, 185, 199, 204, 255, 286, 297, 310, 313, 334, 364, 418, 436, 448, 468, 507, 558], "highest_polar_longitudinal_frequency_cm-1": 618}, "structure": {"cell": {"a": 10.128, "b": 12.084, "c": 5.522, "beta": 119.03}, "sites": [["Cr", "4e", 0, 0.0907, 0.25], ["Ge", "8f", 0.175, 0.3829, 0.6702], ["F", "8f", 0.1126, 0.0788, 0.0401], ["F", "8f", 0.1415, 0.4806, 0.0147], ["F", "8f", 0.2066, 0.1424, 0.5223]], "relaxed_in": "r²SCAN+U+rVV10 (U = 1 eV on Cr)", "starting_structure": "a calculated one from the Alexandria database"}, "ground_state": {"method": "r²SCAN+U+rVV10", "program": "dft", "energy_above_hull_meV_per_atom": 202, "magnetic_order": "antiferromagnetic"}, "notes_on_the_results": {"notes": ["Of the 4.82 that the ions add to the mean permittivity, 0.87 comes from the vibration at 162 cm⁻¹ (kinetic energy 76% F and 23% Ge), 0.53 from that at 364 cm⁻¹ (84% F) and 0.52 from that at 95 cm⁻¹ (64% Ge and 34% F). The lowest vibration that adds 0.1 or more is at 41 cm⁻¹ (60% Cr, 28% Ge and 11% F), and adds 0.36. The polar vibrations' mean frequency, weighted by what each adds and taken over inverse squares, is 104 cm⁻¹.", "The lowest optical vibration's kinetic energy is 60% Cr, 28% Ge and 11% F, and the highest one's 80% F and 20% Ge.", "The structure's symmetry forbids piezoelectricity.", "For comparison, the crystal was relaxed again and calculated wholly in PBEsol, with a U of 2.8 eV on Cr, without dispersion forces. Its volume there is 10.8% larger. Its gap on the k-mesh is then 2.75 eV. That gives a mean electronic permittivity of 2.51 and a static one of 6.26, with the lowest vibration at 21 cm⁻¹. That relaxation, and any run in PBEsol with phonons or Berry phases, count in this record's times, but not in its values.", "The remaining notes are on the crystal's structure and ground state.", "Another structure of this formula, one from Alexandria in space group P-1, lies 71 meV per atom below the crystal."]}, "run_times": {"this_property": ["r²SCAN+U+rVV10 finite-difference Γ-point phonons with their ground state (36 atoms, 36 k-points, spin-polarised): 11 min on 16 vCPUs (AMD EPYC).", "r²SCAN+U+rVV10 single point with Berry-phase polarisation, 28 runs (36 atoms, 72 k-points, spin-polarised): 21 s to 4.4 min each on 16 vCPUs, summing to 45 min.", "HSE06 single point (36 atoms, 8 k-points, spin-polarised): 8.1 min on 16 vCPUs (AMD EPYC).", "HSE06 DFPT permittivity and Born charges with their ground state (36 atoms, 8 k-points, further k-points of its own for the field's response, spin-polarised): 17 min on 32 vCPUs (Intel Xeon).", "PBEsol+U single point, 2 runs (36 atoms, 16 k-points, spin-polarised): 31 to 33 s each on 4 vCPUs (AMD EPYC).", "PBEsol+U search for the lowest filling of the orbitals (36 atoms, 6 k-points, spin-polarised, light settings): 20 s on 4 vCPUs (AMD EPYC).", "PBEsol+U relaxation, 2 runs (36 atoms, spin-polarised): 36 s (60 k-points, 2 steps) and 45 s (16 k-points, 12 steps) on 16 vCPUs (AMD EPYC).", "PBEsol+U single point with band energies, 2 runs (36 atoms, 60 k-points, spin-polarised): 49 s (bands at 21 k-points) and 72 s (bands at 63 k-points) on 16 vCPUs (AMD EPYC).", "PBEsol+U DFPT Γ-point phonons, permittivity and Born charges with their ground state (36 atoms, 36 k-points, further k-points of its own for the field's response, spin-polarised): 16 min on 16 vCPUs (Intel Xeon).", "Together these used 32 vCPU-hours."]}}